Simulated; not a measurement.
{"formula": "RbTlFe2Cl8", "space_group": "C2/m", "property": "magnetic ordering temperature, exchange couplings and magnons", "method": {"name": "r²SCAN+U+rVV10 (U = 2.5 eV on Fe) fit to collinear orders' energies, with a classical Monte Carlo", "program": "The DFT code and UppASD 6.0.2", "known_error": "On oxides and fluorides with a U it was mostly too low, and came within a quarter of the measured ordering temperature for 7 of 9 in our first test but only 1 of 11 in a second, where it gave 0.1 to 2 times the measured one, and it was far too high for a ferromagnetic iodide."}, "notes": ["These values belong to the calculated collinear order, which may well not be the real one, and another order would have others.", "The couplings are from the energies of collinear orders, with the relaxed crystal held. 19 runs were made, in cells of up to 24 atoms. The k-meshes have 15 to 30 points.", "The model leaves out anisotropy, which can hold a collinear order against a small gain.", "The Curie–Weiss temperature is much rougher than an ordering temperature, and can have the wrong sign where couplings compete.", "A coupling's neighbours are the number of such pairs that an atom of its first site has, on average.", "With the same couplings, quantum spins S would have mean-field and Curie–Weiss temperatures (S + 1)/S times as large as these classical ones.", "With a U the couplings and magnons may still be too strong. Classical spins order too low, which can hide that in the temperature.", "The values leave out spin–orbit coupling.", "The remaining notes are on the crystal's structure and ground state.", "In our tests on five chlorides and bromides, the gap in r²SCAN with a U was up to 1.5 eV too narrow.", "r²SCAN+U+rVV10 can choose the wrong magnetic order, or give one to a crystal that really has none."], "caution": "Some of these results are doubtful; see the notes after them.", "structure": {"cell": {"a": 9.901, "b": 7.129, "c": 10.463, "beta": 91.24}, "sites": [["Rb", "2a", 0, 0, 0], ["Tl", "2c", 0, 0, 0.5], ["Fe", "4i", 0.441, 0, 0.7452], ["Cl", "4i", 0.3245, 0, 0.5631], ["Cl", "4i", 0.3304, 0, 0.9263], ["Cl", "8j", 0.0736, 0.2501, 0.7463]], "relaxed_in": "r²SCAN+U+rVV10 (U = 2.5 eV on Fe)", "starting_structure": "a calculated one from the Alexandria database"}, "values": {"neel_temperature_K": null, "mean_field_temperature_K": 13, "curie_weiss_temperature_K": -5.6, "model_keeps_the_order": false, "magnon_bandwidth_meV": null, "mean_spins_with_what_they_induce_μB": {"Fe": 5.0}, "chief_couplings": [{"pair": "Fe–Fe", "distance_Å": 5.29, "neighbours": 1, "spins": "parallel", "J_meV": 0.11}, {"pair": "Fe–Fe", "distance_Å": 5.43, "neighbours": 1, "spins": "parallel", "J_meV": 0.41}, {"pair": "Fe–Fe", "distance_Å": 6.1, "neighbours": 4, "spins": "half opposed", "J_meV": 0.28}, {"pair": "Fe–Fe", "distance_Å": 7.13, "neighbours": 2, "spins": "opposed", "J_meV": -0.91}, {"pair": "Fe–Fe", "distance_Å": 7.24, "neighbours": 2, "spins": "half opposed", "J_meV": -0.09}, {"pair": "Fe–Fe", "distance_Å": 7.5, "neighbours": 2, "spins": "half opposed", "J_meV": -0.08}, {"pair": "Fe–Fe", "distance_Å": 8.87, "neighbours": 2, "spins": "opposed", "J_meV": -0.44}, {"pair": "Fe–Fe", "distance_Å": 8.96, "neighbours": 2, "spins": "opposed", "J_meV": -0.04}]}, "ground_state": {"method": "r²SCAN+U+rVV10", "program": "dft", "energy_above_hull_meV_per_atom": 26, "magnetic_order": "antiferromagnetic"}, "notes_on_the_results": {"notes": ["They are fitted to E = −Σ J e·e over pairs of unit vectors, so a positive J favours parallel spins. There are 8 couplings, out to 9.0 Å, which take in those of longer bonds. The fit has no separate term for 2 bonds within that reach, the shortest at 8.78 Å, so their couplings are either missing or taken in by others. The fit misses the energies by 0.00 meV per spin, where those energies span 3.7 meV per spin.", "All of one atom's couplings add up to: Fe +3.28 meV. In such a sum each counts as positive where it favours this order. In the model, parallel spins lie 2.4 meV per spin above this order, with the structure held.", "Cooled in UppASD, the model ends in a spiral or canted state, 0.01 meV per spin below this order. That gain is 0.8% of the cooled state's energy. In that state the Fe–Fe pairs at 6.10 Å that are opposed in this order have a mean cosine of +0.05, and the Fe–Fe pairs at 6.10 Å that are parallel in this order have a mean cosine of +0.12.", "In a classical Monte Carlo (UppASD) the cooled state orders at 6.4 K, against 13 K in mean field. Since that state isn't the collinear order that was calculated, only the mean-field figure, which is nearly the same for both, is given as a value. In one direction the order has next to no stiffness, so the Monte Carlo's figure depends much on the shape of the sample that was simulated, and isn't given as a value.", "The remaining notes are on the crystal's structure and ground state.", "The crystal's relaxation moved far from the starting structure."]}, "run_times": {"this_property": ["r²SCAN+U+rVV10 single point, 17 runs (24 atoms, spin-polarised): from 9 s (18 k-points) to 24 s (15 k-points) on 16 vCPUs, summing to 4.2 min.", "r²SCAN+U+rVV10 single point, 2 runs (12 atoms, 30 k-points, spin-polarised): 20 to 29 s each on 4 vCPUs (Intel Xeon).", "UppASD, classical Heisenberg Monte Carlo temperature scan with the model's ground state (4 spins and 32 couplings per cell, supercells of some thousands of spins): 21 s on 16 vCPUs (AMD EPYC).", "Together these used 77 vCPU-minutes."]}}